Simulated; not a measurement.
{"formula": "Na2UO3(IO3)4", "space_group": "C2", "property": "orbital make-up of the electronic states", "method": {"name": "r²SCAN, with Löwdin's projections of the states", "program": "our DFT code", "known_error": "In our tests on 61 crystals, our DFT code and VASP agreed within 0.05 eV on a centre and 1 point on a share nine times in ten, but another choice of orbitals often changes a share by 10 to 60% of itself, and typically moves a centre by 0.1 eV, or by 0.3 for an early metal's d and 0.7 for a metal's p."}, "notes": ["Our DFT code projects the states on free atoms' orbitals, made orthogonal by Löwdin's method, and our own script averages over energy, so counts and shares are approximate.", "A shell's centre is the mean energy of the middle 80% of its filled states, over all its element's atoms, and its marks are the means around their 10% and 90% points. Its count includes its share of the bonds, so a formally empty shell has one too.", "What a shell has below the lowest energy that is counted, as in the 2s bands of N, O and F, is left out, so its count can be short.", "Energies are from the valence-band top, and states are counted down to −12 eV. A shell may have gaps between its marks, so its centre is a mean and needn't be a level. Weight in a distant band can pull a mark far out, and the centre too.", "In reality the 5f states of U are much changed by spin–orbit coupling and by correlation, which are left out, so their figures are only a rough guide.", "The shares of the highest filled and the lowest empty state are means over any states that are degenerate with them. Those within 0.3 eV can differ, since a flatter band nearby can outweigh that state.", "The rest of the states lies in shells that aren't named, such as most elements' outer s, or in no orbital, as between the atoms. Most metals' empty p shells aren't projected on, so their neighbours' counts and shares take in part of that weight.", "The d shell of U is wide enough to take in part of the neighbours' states, so its weight in the filled states can be too high.", "These states are calculated without spin–orbit coupling, which would split I 5p.", "The remaining notes are on the crystal's structure and ground state.", "Where empty 5f levels set the gap, that in r²SCAN can be far narrower than a hybrid functional's, and we haven't tested it against measurement."], "structure": {"cell": {"a": 11.275, "b": 8.398, "c": 7.633, "beta": 90.56}, "sites": [["Na", "2a", 0, 0, 0], ["Na", "2a", 0, 0.4668, 0], ["U", "2b", 0, 0.4759, 0.5], ["I", "4c", 0.2243, 0.7437, 0.7674], ["I", "4c", 0.245, 0.2379, 0.7738], ["O", "2b", 0, 0.2193, 0.5], ["O", "4c", 0.0638, 0.4802, 0.2817], ["O", "4c", 0.1353, 0.661, 0.586], ["O", "4c", 0.1272, 0.2541, 0.9316], ["O", "4c", 0.1406, 0.6678, 0.952], ["O", "4c", 0.151, 0.285, 0.5677], ["O", "4c", 0.1614, 0.94, 0.771], ["O", "4c", 0.1874, 0.9314, 0.2109]], "relaxed_in": "r²SCAN", "starting_structure": "a calculated one from the Materials Project"}, "values": {"filled_shells": {"U 6d": {"electrons_per_atom": 1.7, "centre_eV": -3.19, "lower_mark_eV": -5.9, "upper_mark_eV": -1.5}, "U 5f": {"electrons_per_atom": 2.6, "centre_eV": -1.55, "lower_mark_eV": -3.7, "upper_mark_eV": -0.2}, "I 5p": {"electrons_per_atom": 2.2, "centre_eV": -4.81, "lower_mark_eV": -7.0, "upper_mark_eV": -2.0}, "O 2p": {"electrons_per_atom": 4.8, "centre_eV": -2.09, "lower_mark_eV": -5.3, "upper_mark_eV": -0.5}}, "shares_within_0.3_eV_of_the_valence_band_top_percent": {"O 2p": 83, "U 5f": 7, "I 5p": 3, "the rest": 7}, "shares_within_0.3_eV_of_the_conduction_band_bottom_percent": {"O 2p": 73, "U 5f": 10, "I 5p": 10, "the rest": 7}, "shares_of_the_highest_filled_state_percent": {"O 2p": 83, "U 5f": 11, "I 5p": 2, "the rest": 4}, "shares_of_the_lowest_empty_state_percent": {"O 2p": 75, "I 5p": 12, "U 5f": 5, "U 6d": 1, "the rest": 8}}, "ground_state": {"method": "r²SCAN", "program": "our DFT code", "energy_above_hull_meV_per_atom": 114, "magnetic_order": "none"}, "run_times": {"this_property": ["Our DFT code, r²SCAN single point with density of states (22 atoms, 4×4×4 k-mesh, 648-point k-mesh for the density of states): 3.3 min on 16 vCPUs (Intel Xeon)."]}}